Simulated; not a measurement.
{"title": "Electromigration barriers: the Si adatom on TiSi(010)", "crystal": {"formula": "TiSi", "structure": "FeB type", "space group": "Pnma (62)", "r²SCAN conventional cell's edges in Å, and its angles": [6.506, 3.631, 4.99, 90.0, 90.0, 90.0]}, "face": "An ideal cut, bare and relaxed, with no search for a reconstruction or segregation. It has Si and Ti outermost.", "method": "Plane-wave PAW DFT, in a periodic slab of 96 atoms, 9.2 Å thick, with its lowest layers held, about 15 Å of vacuum and a dipole correction, at the perfect crystal's lattice at 0 K, with no spin–orbit coupling or zero-point energy. The learned potential PET-MAD proposed the starting structures, and gives none of the values. Structures and vibrations are r²SCAN's, without spin, with 0.25 eV of Gaussian smearing and k-points about 0.24 Å⁻¹ apart. Energies are single points on an interpolated mesh that is twice as fine, extrapolated from 0.15 eV of smearing to none, each with a search for lower electronic and magnetic states at 0.26 Å⁻¹. PBEsol and RPBE take those structures, scaled to their own volumes of the crystal. The smooth cutoff's middle is 360 eV in r²SCAN and 360 eV in the others. The vibrations of the saddle of hop 4 were run separately, in 8 minutes on an H100, and aren't among its listed runs.", "lab_check": "This method missed its lab check. The main method differed from 11 measured barriers of a metal's own adatom, on faces of Al, Cu, Ir, Rh and W, by 22% on average (9 too high), and gave no value for 1 more. Our limit for passing is 20%. Vacancies, formation energies and compounds' faces are unchecked.", "our_tests": "In r²SCAN, on pure metals, larger slabs moved 47 defects' easiest barriers on average by 5% of their mean size (0.29 eV at most, and 8 by over 10%), their formation energies by 10% (0.22 eV, and 22), and 39 activation energies by 4% (0.28 eV, and 7). Denser k-points moved barriers and activation energies by under 1% on average, and δD's prefactor by up to twofold. Compounds' faces weren't tested so. A search can miss a lower form or route. ", "about": "As this defect travels it carries 1 Si atom with it. A migration barrier is the highest saddle of the lowest route found on which the defect advances without end, over the lowest form that has the same atoms, which needn't lie on that route. How much it carries depends on its number too, so the activation energy adds its formation energy, with atoms taken from or given to the bulk. That is an effective energy at 300 °C, with the chemical potentials that the bulk's single defects set at the exact composition. δD is its number per area in equilibrium, with its vibrations' entropy, times its diffusion coefficient and an atom's volume, on a terrace with no steps or thermal expansion. Neither δD nor the activation energy is given where it forms for under 0.15 eV in this slab, since a face with so cheap a defect wouldn't stay as it was cut. Rates are from classical harmonic transition-state theory, with the forms in equilibrium with each other, and are poor for barriers under about 0.15 eV. All methods use r²SCAN's vibrations of all the free atoms, in which any mode under 1.0 THz counts as that, but for a saddle's unstable one. Diffusion is that of a walk on the listed hops. A hop with no prefactor of its own takes that of r²SCAN's limiting one, and a form with no vibrations of its own takes the entropy of r²SCAN's lowest. The walk's count of parallel paths can be threefold off. The temperatures stand for a working chip, an accelerated test and the hottest step in making its wiring, at zero pressure. The current's force isn't calculated here. Lengths are in Å, volumes in Å³, charges in e and moments in μB. Bader charges are rough, and are left out where the program found their basins unstable.", "search": {"about": "The potential tried the extra atom's hops, alone and in exchange with a neighbour. The defect could have at most two further misplaced atoms or empty sites, within about 5 Å, and no deeper than 1.6 Å. That width left out its displaced neighbours. A second search, from another seed, went on from the first. It sought no saddle over 7 eV. r²SCAN screened the likely hops by single points, and refined the lowest routes by climbing-image elastic bands.", "on the potential": {"forms": 5, "elastic bands": 56}, "in r²SCAN": {"single points": 9, "relaxations": 3, "elastic bands": 6}}, "effective formation energy of its lowest form, eV": {"PBEsol": -0.4}, "supercell": [[9.9791, -6.5063, 0.0], [9.9791, 6.5063, 0.0], [0.0, 0.0, 24.0]], "top layers of the clean face, in r²SCAN": {"Si": {"mean Bader charge": -1.13, "mean moment": 0.0}, "Ti": {"mean Bader charge": 1.23, "mean moment": 0.0}}, "forms, with energies over each method's lowest": [{"form": 1, "energy, eV": {"r²SCAN": 0.0, "PBEsol": 0.0, "RPBE": 0.0}, "in r²SCAN": {"parts": [{"part": "Si adatom", "height over the top": 0.93, "straight beneath": "Ti, 2.8 down", "neighbours": {"Si": "1 at 2.29, 1 at 2.31", "Ti": "1 at 2.61, 1 at 2.70, 1 at 2.81, 1 at 2.97"}, "Bader charge": -0.64}], "structure": {"elements, in order": "Si24Ti24Si25Ti24", "positions": [[14.2464, -2.967, 6.5], [3.2169, 0.2862, 6.5], [10.7012, -3.5393, 8.3157], [11.7516, -0.2862, 8.3157], [14.2464, -2.967, 10.1314], [3.2169, 0.2862, 10.1314], [9.2569, 3.5393, 6.5], [8.2065, 0.2862, 6.5], [5.7117, 2.967, 8.3157], [16.7412, -0.2862, 8.3157], [9.2569, 3.5393, 10.1314], [8.2065, 0.2862, 10.1314], [14.2464, 3.5393, 6.5], [13.196, 0.2862, 6.5], [10.7012, 2.967, 8.3157], [1.7726, -0.2862, 8.3157], [14.2464, 3.5393, 10.1314], [13.196, 0.2862, 10.1314], [9.2569, -2.967, 6.5], [18.1855, 0.2862, 6.5], [5.7117, -3.5393, 8.3157], [6.7621, -0.2862, 8.3157], [9.2569, -2.967, 10.1314], [18.1855, 0.2862, 10.1314], [11.8336, -2.1087, 6.5], [10.6193, -5.3618, 6.5], [13.1141, -4.3977, 8.3157], [14.3284, -1.1445, 8.3157], [11.8336, -2.1087, 10.1314], [10.6193, -5.3618, 10.1314], [6.8441, 4.3976, 6.5], [5.6298, 1.1445, 6.5], [8.1245, 2.1086, 8.3157], [9.3388, 5.3618, 8.3157], [6.8441, 4.3976, 10.1314], [5.6298, 1.1445, 10.1314], [11.8336, 4.3976, 6.5], [10.6193, 1.1445, 6.5], [13.1141, 2.1086, 8.3157], [4.3493, -1.1445, 8.3157], [11.8336, 4.3976, 10.1314], [10.6193, 1.1445, 10.1314], [6.8441, -2.1087, 6.5], [15.6088, 1.1445, 6.5], [8.1245, -4.3977, 8.3157], [9.3388, -1.1445, 8.3157], [6.8441, -2.1087, 10.1314], [15.6088, 1.1445, 10.1314], [10.7027, -3.5388, 11.9562], [11.7415, -0.2768, 11.9496], [14.246, -3.0038, 13.7617], [3.2177, 0.2949, 13.7384], [10.643, -3.3259, 15.7304], [11.9125, -0.2157, 15.6749], [5.7089, 2.9664, 11.9497], [16.7297, -0.2895, 11.9399], [9.2665, 3.5771, 13.7715], [8.1984, 0.2896, 13.7361], [5.5241, 2.9972, 15.6912], [16.8713, -0.2561, 15.6539], [10.6967, 2.9789, 11.9559], [1.774, -0.2856, 11.9521], [14.284, 3.5256, 13.7485], [13.176, 0.2884, 13.7448], [10.5221, 3.0392, 15.6992], [2.0283, -0.3805, 15.7229], [5.7247, -3.5391, 11.9484], [6.7613, -0.2848, 11.9495], [9.2682, -2.9928, 13.7588], [18.1454, 0.2733, 13.7281], [5.5743, -3.5319, 15.6857], [6.9474, -0.2365, 15.6769], [0.4736, 1.0718, 16.6153], [13.1161, -4.4022, 11.935], [14.3202, -1.1551, 11.9599], [11.8543, -2.0928, 13.8061], [10.6174, -5.3491, 13.8074], [12.993, -4.4155, 15.4691], [14.3891, -1.1291, 15.4126], [8.1259, 2.1158, 11.9545], [9.3395, 5.3656, 11.9454], [6.8351, 4.4011, 13.7979], [5.6291, 1.1553, 13.8031], [8.0431, 2.1339, 15.4113], [9.4118, 5.4719, 15.4774], [13.1161, 2.1075, 11.9511], [4.3519, -1.1501, 11.9504], [11.8607, 4.4087, 13.8095], [10.5974, 1.1788, 13.8142], [13.0492, 2.1424, 15.4202], [4.4757, -1.1252, 15.3983], [8.1274, -4.4024, 11.9384], [9.3357, -1.1585, 11.9459], [6.8664, -2.1019, 13.8187], [15.5889, 1.1495, 13.7943], [8.1848, -4.4669, 15.5035], [9.4022, -1.1137, 15.3948]]}}}, {"form": 2, "energy, eV": {"r²SCAN": 1.27, "PBEsol": 1.35, "RPBE": 1.16}, "in r²SCAN": {"parts": [{"part": "Si adatom", "height over the top": 1.58, "straight beneath": "Si, 3.5 down", "neighbours": {"Si": "1 at 2.34", "Ti": "2 at 2.50"}}]}}], "hops, with energies likewise": [{"hop": 1, "from form": 1, "to form": 1, "moves": ["Si goes 2.01 Å, from off the sites to Si's site", "Si goes 1.98 Å, from Si's site to off the sites"], "saddle, eV": {"r²SCAN": 0.63, "PBEsol": 0.5, "RPBE": 0.53}, "r²SCAN Vineyard prefactor from form 1, THz": 19.0}, {"hop": 2, "from form": 1, "to form": 2, "moves": ["Si goes 2.22 Å"], "saddle, eV": {"r²SCAN": 1.37, "PBEsol": 1.32, "RPBE": 1.22}}, {"hop": 3, "from form": 1, "to form": 2, "moves": ["Si goes 3.12 Å"], "saddle, eV": {"r²SCAN": 1.87, "PBEsol": 1.91, "RPBE": 1.68}, "r²SCAN Vineyard prefactor from form 1, THz": 21.0}, {"hop": 4, "from form": 1, "to form": 2, "moves": ["Si goes 3.01 Å"], "saddle, eV": {"r²SCAN": 1.91, "PBEsol": 1.97, "RPBE": 1.73}, "r²SCAN Vineyard prefactor from form 1, THz": 17.0}], "directions": {"along [001]": {"the hops in one period of r²SCAN's route, each in some orientation and sense": [3, 2], "limiting hop": {"r²SCAN": 3, "PBEsol": 3, "RPBE": 3}, "migration barrier, eV": {"r²SCAN": 1.87, "PBEsol": 1.91, "RPBE": 1.68, "spread": "0.22 eV, or 12% of their mean size"}, "rates": {"r²SCAN unstable mode, i THz": 3.8, "r²SCAN Vineyard prefactor from form 1, in the fixed cell, THz": 21.0, "log10 of the passages over one such saddle each way, per second, over the number of defects in the lowest form": {"100 °C": {"r²SCAN": -11.9, "PBEsol": -12.5, "RPBE": -9.4, "spread": 3.1}, "300 °C": {"r²SCAN": -3.1, "PBEsol": -3.5, "RPBE": -1.5, "spread": 2.0}, "400 °C": {"r²SCAN": -0.7, "PBEsol": -1.0, "RPBE": 0.7, "spread": 1.7}}}, "log10 of the defect's own diffusion coefficient at 300 °C, in cm²/s": {"r²SCAN": -17.6, "PBEsol": -18.0, "RPBE": -16.0}, "limiting saddle, in r²SCAN": {"moving atoms": [{"element": "Si", "off the straight line": 0.5, "neighbours": {"Si": "1 at 2.26, 1 at 3.27", "Ti": "1 at 2.51"}, "Bader charge": -0.17}], "structure": {"elements, in order": "Si24Ti24Si25Ti24", "positions": [[14.2464, -2.967, 6.5], [3.2169, 0.2862, 6.5], [10.7012, -3.5393, 8.3157], [11.7516, -0.2862, 8.3157], [14.2464, -2.967, 10.1314], [3.2169, 0.2862, 10.1314], [9.2569, 3.5393, 6.5], [8.2065, 0.2862, 6.5], [5.7117, 2.967, 8.3157], [16.7412, -0.2862, 8.3157], [9.2569, 3.5393, 10.1314], [8.2065, 0.2862, 10.1314], [14.2464, 3.5393, 6.5], [13.196, 0.2862, 6.5], [10.7012, 2.967, 8.3157], [1.7726, -0.2862, 8.3157], [14.2464, 3.5393, 10.1314], [13.196, 0.2862, 10.1314], [9.2569, -2.967, 6.5], [18.1855, 0.2862, 6.5], [5.7117, -3.5393, 8.3157], [6.7621, -0.2862, 8.3157], [9.2569, -2.967, 10.1314], [18.1855, 0.2862, 10.1314], [11.8336, -2.1087, 6.5], [10.6193, -5.3618, 6.5], [13.1141, -4.3977, 8.3157], [14.3284, -1.1445, 8.3157], [11.8336, -2.1087, 10.1314], [10.6193, -5.3618, 10.1314], [6.8441, 4.3976, 6.5], [5.6298, 1.1445, 6.5], [8.1245, 2.1086, 8.3157], [9.3388, 5.3618, 8.3157], [6.8441, 4.3976, 10.1314], [5.6298, 1.1445, 10.1314], [11.8336, 4.3976, 6.5], [10.6193, 1.1445, 6.5], [13.1141, 2.1086, 8.3157], [4.3493, -1.1445, 8.3157], [11.8336, 4.3976, 10.1314], [10.6193, 1.1445, 10.1314], [6.8441, -2.1087, 6.5], [15.6088, 1.1445, 6.5], [8.1245, -4.3977, 8.3157], [9.3388, -1.1445, 8.3157], [6.8441, -2.1087, 10.1314], [15.6088, 1.1445, 10.1314], [10.7117, -3.5331, 11.9484], [11.7453, -0.2875, 11.9553], [14.2614, -2.9904, 13.7475], [3.2022, 0.3009, 13.7421], [10.5455, -3.5945, 15.7282], [11.9212, -0.2449, 15.6901], [5.7161, 2.9659, 11.947], [16.7278, -0.2803, 11.9465], [9.2738, 3.5412, 13.7475], [8.2043, 0.2725, 13.7543], [5.5765, 3.0087, 15.6677], [16.8735, -0.2297, 15.6718], [10.7039, 2.967, 11.9475], [1.7723, -0.2847, 11.9471], [14.2703, 3.5637, 13.7648], [13.1779, 0.2736, 13.7516], [10.5376, 3.0405, 15.6861], [1.8258, -0.3265, 15.6326], [5.7134, -3.5292, 11.9552], [6.7624, -0.2871, 11.9526], [9.284, -2.9822, 13.7528], [18.1487, 0.2817, 13.7419], [5.5416, -3.4761, 15.6968], [6.9447, -0.2433, 15.6869], [2.3731, 0.8314, 17.493], [13.1201, -4.4026, 11.9335], [14.3243, -1.1525, 11.9496], [11.835, -2.1113, 13.8339], [10.5767, -5.3584, 13.7581], [13.0736, -4.3732, 15.4712], [14.3963, -1.1456, 15.4181], [8.1291, 2.1006, 11.9546], [9.3325, 5.3605, 11.9491], [6.8578, 4.4095, 13.7973], [5.6298, 1.1497, 13.8049], [8.067, 2.1279, 15.419], [9.3486, 5.3903, 15.4382], [13.118, 2.1088, 11.9604], [4.3478, -1.1443, 11.9485], [11.8524, 4.4025, 13.7935], [10.6064, 1.1631, 13.8205], [13.0391, 2.1342, 15.4114], [4.3942, -1.0829, 15.4673], [8.1259, -4.4015, 11.9496], [9.3362, -1.1533, 11.9493], [6.8676, -2.0937, 13.8205], [15.5778, 1.1679, 13.8127], [8.0593, -4.3819, 15.4196], [9.4243, -1.1573, 15.43]]}}}, "across [001]": {"the hops in one period of r²SCAN's route, each in some orientation and sense": [1, 1], "limiting hop": {"r²SCAN": 1, "PBEsol": 1, "RPBE": 1}, "migration barrier, eV": {"r²SCAN": 0.63, "PBEsol": 0.5, "RPBE": 0.53, "spread": "0.13 eV, or 24% of their mean size"}, "rates": {"r²SCAN unstable mode, i THz": 1.8, "r²SCAN Vineyard prefactor from form 1, in the fixed cell, THz": 19.0, "log10 of the passages over one such saddle each way, per second, over the number of defects in the lowest form": {"100 °C": {"r²SCAN": 4.7, "PBEsol": 6.5, "RPBE": 6.1, "spread": 1.8}, "300 °C": {"r²SCAN": 7.7, "PBEsol": 8.9, "RPBE": 8.6, "spread": 1.2}, "400 °C": {"r²SCAN": 8.5, "PBEsol": 9.5, "RPBE": 9.3, "spread": 1.0}}}, "log10 of the defect's own diffusion coefficient at 300 °C, in cm²/s": {"r²SCAN": -7.3, "PBEsol": -6.1, "RPBE": -6.4}, "limiting saddle, in r²SCAN": {"moving atoms": [{"element": "Si", "off the straight line": 0.14, "neighbours": {"Si": "1 at 2.45, 1 at 2.54, 1 at 3.00", "Ti": "2 at 2.56, 1 at 2.66, 1 at 3.08"}, "Bader charge": -0.7}, {"element": "Si", "off the straight line": 0.1, "neighbours": {"Si": "1 at 2.36, 1 at 2.54", "Ti": "1 at 2.52, 2 at 2.65, 1 at 2.97"}, "Bader charge": -0.84}], "structure": {"elements, in order": "Si24Ti24Si25Ti24", "positions": [[14.2464, -2.967, 6.5], [3.2169, 0.2862, 6.5], [10.7012, -3.5393, 8.3157], [11.7516, -0.2862, 8.3157], [14.2464, -2.967, 10.1314], [3.2169, 0.2862, 10.1314], [9.2569, 3.5393, 6.5], [8.2065, 0.2862, 6.5], [5.7117, 2.967, 8.3157], [16.7412, -0.2862, 8.3157], [9.2569, 3.5393, 10.1314], [8.2065, 0.2862, 10.1314], [14.2464, 3.5393, 6.5], [13.196, 0.2862, 6.5], [10.7012, 2.967, 8.3157], [1.7726, -0.2862, 8.3157], [14.2464, 3.5393, 10.1314], [13.196, 0.2862, 10.1314], [9.2569, -2.967, 6.5], [18.1855, 0.2862, 6.5], [5.7117, -3.5393, 8.3157], [6.7621, -0.2862, 8.3157], [9.2569, -2.967, 10.1314], [18.1855, 0.2862, 10.1314], [11.8336, -2.1087, 6.5], [10.6193, -5.3618, 6.5], [13.1141, -4.3977, 8.3157], [14.3284, -1.1445, 8.3157], [11.8336, -2.1087, 10.1314], [10.6193, -5.3618, 10.1314], [6.8441, 4.3976, 6.5], [5.6298, 1.1445, 6.5], [8.1245, 2.1086, 8.3157], [9.3388, 5.3618, 8.3157], [6.8441, 4.3976, 10.1314], [5.6298, 1.1445, 10.1314], [11.8336, 4.3976, 6.5], [10.6193, 1.1445, 6.5], [13.1141, 2.1086, 8.3157], [4.3493, -1.1445, 8.3157], [11.8336, 4.3976, 10.1314], [10.6193, 1.1445, 10.1314], [6.8441, -2.1087, 6.5], [15.6088, 1.1445, 6.5], [8.1245, -4.3977, 8.3157], [9.3388, -1.1445, 8.3157], [6.8441, -2.1087, 10.1314], [15.6088, 1.1445, 10.1314], [10.6745, -3.526, 11.9603], [11.7398, -0.2605, 11.9465], [14.2895, -2.9996, 13.7221], [3.1944, 0.3323, 13.7572], [11.594, -2.4091, 16.3299], [11.8379, -0.1443, 15.7013], [5.7241, 2.9572, 11.9317], [16.7126, -0.289, 11.9388], [9.2709, 3.5822, 13.7784], [8.2094, 0.2543, 13.7623], [5.5793, 2.9812, 15.6567], [16.8318, -0.313, 15.6628], [10.7062, 2.9905, 11.9657], [1.7971, -0.3097, 11.9295], [14.2639, 3.551, 13.7522], [13.1831, 0.2718, 13.7568], [10.5311, 3.0881, 15.7037], [1.9092, -0.1623, 15.7401], [5.7151, -3.5375, 11.9554], [6.769, -0.2922, 11.9523], [9.3328, -3.0403, 13.8746], [18.1124, 0.25, 13.7249], [5.5308, -3.485, 15.6913], [6.9284, -0.2565, 15.6809], [0.51, 1.8204, 16.0972], [13.1017, -4.3976, 11.9353], [14.3147, -1.1507, 11.9442], [11.863, -2.0689, 13.7215], [10.5789, -5.4234, 13.6412], [13.0431, -4.286, 15.4776], [14.2052, -1.2574, 15.5082], [8.1365, 2.1035, 11.9683], [9.3385, 5.366, 11.9429], [6.8443, 4.3866, 13.7797], [5.6414, 1.1412, 13.7841], [8.061, 2.1234, 15.4217], [9.409, 5.5071, 15.4712], [13.1179, 2.1062, 11.952], [4.3558, -1.1406, 11.9551], [11.8567, 4.4525, 13.8425], [10.6024, 1.1838, 13.8306], [13.0373, 2.146, 15.4118], [4.4109, -1.0903, 15.4132], [8.1247, -4.3948, 11.9686], [9.327, -1.1738, 11.9635], [6.8731, -2.1178, 13.8119], [15.5738, 1.1506, 13.8257], [8.0203, -4.4875, 15.4611], [9.4501, -1.1284, 15.4543]]}}}}, "for reference, copper's adatom on (111), calculated alike": {"migration barrier, eV": {"r²SCAN": 0.05, "PBEsol": 0.05, "RPBE": 0.05}, "activation energy, with its formation, eV": {"r²SCAN": 0.94, "PBEsol": 0.99, "RPBE": 0.75}}, "doubts": ["Some of these results are doubtful; see the notes after them."], "notes_on_the_results": {"doubts": ["In r²SCAN the Si adatom on (010) forms for under 0.15 eV, so in equilibrium this face wouldn't stay as it was cut."]}, "run_times": ["r²SCAN relaxation of the crystal, and its stresses in each functional, in the DFT code (8 atoms): 76 s on 16 vCPUs (AMD EPYC).", "r²SCAN relaxation of the clean face in the DFT code (24 atoms): 14 s on 16 vCPUs (AMD EPYC).", "r²SCAN relaxation, 4 runs (96 to 97 atoms): 9 to 13 s each on one H100.", "r²SCAN single point, with a search for lower electronic states, in the DFT code, 7 runs (96 to 97 atoms): 43 to 59 s each on one H100.", "PBEsol single point, with a search for lower electronic states, in the DFT code, 7 runs (96 to 97 atoms): 15 to 30 s each on one H100.", "RPBE single point, with a search for lower electronic states, in the DFT code, 7 runs (96 to 97 atoms): 16 to 31 s each on one H100.", "r²SCAN vibrations in the DFT code (96 atoms): 63 s on one H100.", "search for forms and paths on a learned potential, 2 runs (97 atoms): 453 to 577 s each on 16 vCPUs (AMD EPYC).", "r²SCAN single points on proposed structures in the DFT code, 2 runs (97 atoms): 16 to 20 s each on one H100.", "r²SCAN climbing-image elastic band in the DFT code, 2 runs (97 atoms): 499 to 1,074 s each on 16 vCPUs (AMD EPYC).", "r²SCAN climbing-image elastic band in the DFT code, 4 runs (97 atoms): 23 to 55 s each on one H100.", "r²SCAN vibrations, for some of the atoms, in the DFT code, 12 runs (97 atoms): 101 to 144 s each on one H100."]}